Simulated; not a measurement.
{"formula": "Y4PtS2", "space_group": "Cmcm", "property": "electric field gradients and quadrupole couplings", "method": {"name": "r²SCAN", "program": "dft", "known_error": "In our tests on 74 crystals, none a known magnet or with a U, 83 quadrupole couplings lay typically 10% from the measured ones, but small ones can be far off, and in four salts with nearly degenerate d orbitals Fe's Mössbauer splittings were mostly 1.6 to 3 times too large."}, "notes": ["The gradients are for atoms at rest. Vzz is the tensor's principal value of largest size. A coupling is the size of eQVzz/h, for the isotope's tabulated quadrupole moment Q (Stone, IAEA, INDC(NDS)-0833, 2021). A site's number counts its element's sites in the structure's order.", "Spin–orbit coupling is left out, which can move the gradients at and beside Pt. In our tests it moved some heavy elements' by next to nothing, and Bi's in Bi₂Se₃ by over half.", "The gradients are those of the magnetic state, whose order, uneven filling of the orbitals or slight distortion can give a site a gradient or an asymmetry that the structure's symmetry forbids. Where it makes a site's atoms differ, the largest is given. An NQR line leaves out the hyperfine field of that order, which would split it."], "caution": "Some of these results are doubtful; see the notes after them.", "values": {"sites": {"Y1": {"Vzz_1e21_V_per_m2": 1.07, "asymmetry": 0.59}, "Y2": {"Vzz_1e21_V_per_m2": 0.72, "asymmetry": 0.7}, "Y3": {"Vzz_1e21_V_per_m2": 4.77, "asymmetry": 0.64}, "Pt": {"Vzz_1e21_V_per_m2": null}, "S": {"Vzz_1e21_V_per_m2": -0.23, "asymmetry": 0.08, "Vzz_axis": "at 44° to its shortest bond (to Y)", "isotope": "33S", "quadrupole_coupling_size_MHz": 0.393, "highest_NQR_line_MHz": 0.197}}}, "structure": {"cell": {"a": 3.829, "b": 12.783, "c": 13.631}, "sites": [["Y", "4a", 0, 0, 0], ["Y", "4c", 0, 0.4473, 0.25], ["Y", "8f", 0, 0.2821, 0.6246], ["Pt", "4c", 0, 0.1099, 0.25], ["S", "8f", 0, 0.3618, 0.0614]], "relaxed_in": "r²SCAN", "starting_structure": "a calculated one from the Alexandria database"}, "ground_state": {"method": "r²SCAN", "program": "dft", "energy_above_hull_meV_per_atom": 13, "magnetic_order": "ferromagnetic", "kind_of_order_is_decided_in_this_method": false}, "notes_on_the_results": {"notes": ["In 10²¹ V/m², Vzz comes out as −28.8 (asymmetry 0.81) at Pt. That isn't given as a value, since it's what is left of large parts that cancel, on which our codes have disagreed.", "At S, a coarser mesh of k-points changes the gradient by 8%.", "Among the atoms of S, Vzz lies along 2 different directions.", "By Löwdin's projections, S's p orbital along the axis of Vzz holds 1.58 electrons, and the two across it 1.58 each on average. These counts move charge from anions to cations, so they compare only between sites with like neighbours, and to about 0.03 electron. In our tests an imbalance of under 0.2 electron followed the gradient poorly.", "At Y1, Y2 and Y3, a coarser mesh of k-points may change the gradient by up to a quarter, or by 0.04 × 10²¹ V/m² where it is small.", "Where the asymmetry is near 1, Vzz's sign and axis say little.", "The remaining notes are on the crystal's structure and ground state.", "The magnetic order is undecided, since the lowest states are too close to rank with confidence. DFT often gives a metal weak moments that the real one lacks, so this one's may not be real."]}, "run_times": {"this_property": ["r²SCAN single point with electric field gradients, 2 runs (14 atoms, spin-polarised): 36 s (324 k-points) and 96 s (640 k-points) on 16 vCPUs (AMD EPYC).", "r²SCAN single point (14 atoms, 324 k-points, spin-polarised): 46 s on 16 vCPUs (AMD EPYC).", "Together these used 47 vCPU-minutes."]}}